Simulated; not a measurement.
{"formula": "Y2P4O13", "space_group": "C222_1", "property": "Pockels effect", "method": {"name": "r²SCAN perturbation theory for χ⁽²⁾, the Raman tensors, the Born charges and the vibrations at Γ, in a clamped cell at 0 K and at low optical frequency", "program": "The DFT code, with our own scripts for combining those by Veithen, Gonze and Ghosez's formula", "known_error": "In our tests on ten bulk crystals with gaps over 1.5 eV in r²SCAN, a main entry was typically 16% from the measured one and 0.6 to 1.3 times it, but three or four times off against films of AlN and GaN, and other entries were rougher."}, "notes": ["r is in Voigt's notation, with x, y and z along a, b and c. Symmetry gives the entries that aren't listed, and all change sign in the inverted crystal.", "Each largest value is over all polarisations of the light and directions of the field. The field's sense, which isn't given, is the one that makes r positive, and its parts' signs follow that.", "A field E changes the refractive index n by −n³rE/2.", "The remaining notes are on the crystal's structure and ground state.", "The gap in r²SCAN is typically 20 to 30% too narrow, by our tests."], "caution": "The crystal's structure or ground state is in some doubt; see the notes after the results.", "structure": {"cell": {"a": 7.041, "b": 17.35, "c": 8.588}, "sites": [["Y", "8c", 0.2502, 0.1465, 0.1467], ["P", "8c", 0.2138, 0.4359, 0.2737], ["P", "8c", 0.2407, 0.1594, 0.5008], ["O", "4b", 0, 0.4109, 0.25], ["O", "8c", 0.0789, 0.3518, 0.9032], ["O", "8c", 0.0787, 0.1574, 0.3828], ["O", "8c", 0.2044, 0.0837, 0.6062], ["O", "8c", 0.2092, 0.1162, 0.8962], ["O", "8c", 0.2336, 0.4797, 0.7017], ["O", "8c", 0.244, 0.2278, 0.6067]], "relaxed_in": "r²SCAN", "starting_structure": "a calculated one from the Materials Project"}, "values": {"largest_r_pm_per_V": 0.05, "largest_n3r_pm_per_V": 0.22, "largest_n3r_over_the_permittivity_along_the_field_pm_per_V": 0.03, "of_the_largest_r": {"light_polarised": "at θ = 90° from z and φ = 45° from x", "field": "along c", "electrons_part_pm_per_V": 0.02, "ions_part_pm_per_V": 0.03, "clamped_permittivity_along_the_field": 7.03, "vibrations_that_give_most": [{"frequency_cm-1": 290, "part_pm_per_V": 0.27, "kinetic_energy": "83% on O and 10% on Y"}, {"frequency_cm-1": 224, "part_pm_per_V": -0.2, "kinetic_energy": "57% on O and 36% on Y"}]}, "r_pm_per_V": {"r63": 0.05, "r41": -0.01, "r52": 0.0}, "electrons_parts_pm_per_V": {"r63": 0.02, "r41": 0.02, "r52": 0.02}, "ions_parts_pm_per_V": {"r63": 0.03, "r41": -0.03, "r52": -0.02}, "refractive_indices_for_light_polarised": {"along a": 1.593, "along b": 1.621, "along c": 1.645}}, "ground_state": {"method": "r²SCAN", "program": "dft", "energy_above_hull_meV_per_atom": 7, "magnetic_order": "none"}, "notes_on_the_results": {"notes": ["The electrons' response keeps r²SCAN's own gap, which is about 6.4 eV on its k-mesh, though a mesh can miss the band edges. The cell is clamped, as above its acoustic resonances, so the part that a piezoelectric strain adds is left out.", "The product n³r is largest for about the same light and field as r.", "The ratio of n³r to the clamped permittivity along the field is largest for about the same light and field as r.", "The remaining notes are on the crystal's structure and ground state.", "Learned potentials relaxed some other structures of this formula and put them higher, and DFT didn't calculate them, so one may still be lower."]}, "run_times": {"this_property": ["r²SCAN DFPT Raman tensors and χ⁽²⁾ with their ground state (38 atoms, 6 k-points, 24-point k-mesh for the density and further k-points of its own for the field's response): 2.0 min on 16 vCPUs (AMD EPYC).", "r²SCAN DFPT Γ-point phonons, permittivity and Born charges with their ground state (38 atoms, 24 k-points, further k-points of its own for the field's response): 3.6 min on 16 vCPUs (AMD EPYC).", "Together these used 90 vCPU-minutes."]}}